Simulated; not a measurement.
{"formula": "TiMnGa", "space_group": "P6_3/mmc", "property": "optical response and colour of a metal", "method": {"name": "r²SCAN", "program": "dft", "known_error": "In our tests on 21 metals, its reflectance near 633 nm missed the measured one by 4 percentage points in the median, but by 19 to 28 in copper, TiN and AuAl₂, and in an earlier test by 38 in VN."}, "notes": ["The spectrum is that of independent particles, without local fields or spin–orbit coupling. The free electrons' damping isn't calculated, but taken as 0.1 eV. The transitions between bands are smeared by 0.1 eV, and their lifetimes, which would smooth peaks and dips, are left out.", "A reflectance is a flat surface's at normal incidence, and the colour is that of its mirror reflection in daylight. They and ε are means over polarisations. The film is free-standing and has that mean ε, and the sunlight is AM1.5G. The sphere is far smaller than the wavelength, and a value for a range is a mean over photon energy.", "These are the figures of the magnetic order that is given, and can change much with that order. The plasma energy and colour can be far off if the moments are false.", "The lowest plasmon is taken as the first energy at which ε₁ rises through zero with an ε₂ under 2, or under 5 if that zero is sharp. The strongest peak of energy loss can lie far higher. Over 8 eV ε₁ often grazes zero, so the plasmon can be many eV wide, and another zero could have counted. Its energy hasn't been tested against measurement.", "The remaining notes are on the crystal's structure and ground state.", "r²SCAN can give a metal moments that are too large, or that the real one lacks, and can choose the wrong order.", "r²SCAN's large moments on Mn made several metals' volumes over 5% too large in our tests."], "values": {"unscreened_plasma_energy_of_free_electrons_eV": 3.77, "least_unscreened_plasma_energy_over_polarisations_eV": 3.2, "polarisation_of_plasmon_and_onset": "along c", "lowest_plasmon_eV": 16.31, "interband_onset_eV": null, "reflectance_percent": {"450 nm": 44, "550 nm": 53, "633 nm": 56, "650 nm": 56}, "permittivity_at_633_nm": {"ε1": 1.1, "ε2": 23}, "interband_ε2": {"0.5 eV": 65, "0.75 eV": 39, "1 eV": 20, "1.25 eV": 16, "1.5 eV": 20, "2 eV": 22, "3 eV": 14, "5 eV": 8.1}, "colour_CIELAB": {"L*": 78, "a*": 0, "b*": 8, "C*": 8}, "sunlight_absorbed_by_an_opaque_piece_percent": 46, "daylight_through_a_10_nm_film_percent": 24, "width_of_hyperbolic_range_eV": 0.0, "absorption_of_a_small_sphere_in_water_um2_per_um3": {"400 to 700 nm": 15, "700 to 1350 nm": 5.5}, "mean_interband_ε2_from_800_to_2500_nm": 29}, "structure": {"cell": {"a": 4.362, "c": 5.471}, "sites": [["Ti", "2a", 0, 0, 0], ["Mn", "2c", "1/3", "2/3", 0.25], ["Ga", "2d", "1/3", "2/3", 0.75]], "relaxed_in": "r²SCAN", "starting_structure": "a calculated one from the Alexandria database"}, "ground_state": {"method": "r²SCAN", "program": "dft", "energy_above_hull_meV_per_atom": 0, "magnetic_order": "ferrimagnetic"}, "notes_on_the_results": {"notes": ["The free electrons' plasma energy is 3.77 eV (3.2 across c and 4.7 along c). The plasmon is given for light polarised along c, where the crystal conducts best. That polarisation's ε₁ first rises through zero at 1.42 eV, but with an ε₂ of 18 that is too damped to count as a plasmon. The lowest zero that is sharp, or has little loss, is the plasmon at 16.31 eV.", "Up to 8 eV, the mean ε₂ of the transitions between bands has a local peak of 24 at 1.8 eV. For light polarised along c, the ε₂ of the transitions between bands is already over 1 at 0.3 eV, the lowest energy that is looked at, so no onset is given. A clear window, in which it stays under 1 just above the plasmon, is looked for only where the plasmon lies under 5 eV.", "At 633 nm, by axis, ε is 3.0 + 26i across c and −2.7 + 18i along c.", "The absorption of a small sphere of it in water has no strong, clear peak between 0.5 and 5 eV, but rises to 64 μm² per μm³ by 5 eV. The sphere's plasmon needs ε₁ near −3.5 and a small ε₂.", "From 2.72 eV to 3.99 eV, ε₁ is negative for one polarisation and positive for another, and that is the widest of several such stretches. But to count as hyperbolic it has to be larger in size than ε₂ in both, and no such range is 0.05 eV wide. Within that stretch it comes nearest at 3.48 eV, where ε is 2.1 + 14i across c and −1.8 + 12i along c."]}, "run_times": {"this_property": ["r²SCAN single point with independent-particle optics (6 atoms, 1,296 k-points, 93 bands, k·p interpolation between the k-points, spin-polarised): 2.1 min on 4 vCPUs (Intel Xeon)."]}}